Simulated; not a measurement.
{"formula": "Cs4Fe2O5", "space_group": "C2/c", "property": "dielectric response", "method": {"name": "r²SCAN+U (U = 2.5 eV on Fe) finite displacements for the vibrations and the Born charges, by forces and Berry phases, and HSE06 perturbation theory for the electronic permittivity, at 0 K, in its magnetic order", "program": "dft", "known_error": "In our tests of this method on magnetic insulators in which HSE06 gave a value, most of them with a U, the electronic permittivity was typically 5% from the measured one (12 crystals, whose mean errors reached 10%), and the static one typically 7% (15, many measured at room temperature, whose mean errors reached 21%)."}, "notes": ["Perturbation theory here doesn't take r²SCAN with spin, so the electronic permittivity is HSE06's, on the same structure.", "The indices and the reflectance, at normal incidence, hold well below the gap and above the vibrations, and the polarisability is by Clausius and Mossotti's relation. A single permittivity is a mean over directions, and the single index and the reflectance follow from the mean electronic permittivity. The principal indices are listed lowest first, and the birefringence is their spread.", "Tensors have x along a and y in the plane of a and b, and a Born tensor is that of the atom at its site's listed position, with a row for each direction of the field. An element's sites are numbered in the structure's order.", "The listed frequencies are harmonic, at Γ and transverse, with each degenerate set given once. Stability away from Γ wasn't calculated.", "The remaining notes are on the crystal's structure and ground state.", "In our tests on oxides, the gap in r²SCAN with a U missed measured ones by 0.5 eV on average, and was about as often too wide as too narrow.", "r²SCAN+U can choose the wrong magnetic order, or give one to a crystal that really has none."], "caution": "Some of these results are doubtful; see the notes after them.", "structure": {"cell": {"a": 7.454, "b": 18.169, "c": 7.689, "beta": 107.13}, "sites": [["Cs", "4e", 0, 0.0183, 0.25], ["Cs", "4e", 0, 0.4661, 0.25], ["Cs", "8f", 0.1542, 0.3214, 0.614], ["Fe", "8f", 0.1487, 0.1585, 0.9006], ["O", "4c", 0.25, 0.25, 0], ["O", "8f", 0.1204, 0.1526, 0.6422], ["O", "8f", 0.2224, 0.4186, 0.9682]], "relaxed_in": "r²SCAN+U (U = 2.5 eV on Fe)", "starting_structure": "a calculated one from the Materials Project"}, "values": {"static_permittivity": null, "electronic_permittivity": 3.28, "ionic_permittivity": null, "refractive_index": 1.81, "principal_refractive_indices": [1.72, 1.843, 1.867], "birefringence": 0.147, "reflectance_below_the_gap": 0.083, "electronic_polarisability_Å3_per_formula_unit": 25.7, "static_permittivity_tensor": null, "electronic_permittivity_tensor": [[3.12, 0, 0.24], [0, 3.4, 0], [0.24, 0, 3.32]], "born_charges_e": [{"site": "Cs1", "mean": 1.35, "tensor": [[1.19, 0, -0.06], [0, 1.53, 0], [-0.12, 0, 1.32]]}, {"site": "Cs2", "mean": 1.44, "tensor": [[1.46, 0, 0.05], [0, 1.59, 0], [0.12, 0, 1.27]]}, {"site": "Cs3", "mean": 1.32, "tensor": [[1.37, 0.09, -0.14], [0.09, 1.2, -0.07], [-0.14, -0.06, 1.38]]}, {"site": "Fe", "mean": 2.37, "tensor": [[1.97, 0.06, 0.82], [-0.01, 2.58, -0.02], [0.82, 0.08, 2.55]]}, {"site": "O1", "mean": -2.01, "tensor": [[-1.36, -0.69, -0.55], [-0.48, -2.89, -0.64], [-0.56, -0.95, -1.77]]}, {"site": "O2", "mean": -1.92, "tensor": [[-2.22, -0.01, -0.01], [0.14, -1.31, -0.05], [0, 0.05, -2.23]]}, {"site": "O3", "mean": -2.15, "tensor": [[-1.76, 0.41, -0.4], [0.39, -2.58, 0.58], [-0.4, 0.59, -2.11]]}], "infrared_active_frequencies_cm-1": [13, 33, 44, 57, 65, 68, 80, 81, 89, 93, 96, 102, 111, 111, 120, 146, 183, 201, 218, 222, 247, 251, 259, 292, 313, 407, 469, 484, 551, 609, 628, 690, 726], "permittivity_that_each_adds": null, "other_optical_frequencies_cm-1": [37, 49, 56, 62, 62, 65, 69, 75, 79, 87, 90, 102, 114, 119, 128, 160, 160, 184, 219, 228, 235, 265, 290, 361, 406, 491, 505, 560, 628, 674], "highest_polar_longitudinal_frequency_cm-1": 735}, "ground_state": {"method": "r²SCAN+U", "program": "dft", "energy_above_hull_meV_per_atom": 0, "magnetic_order": "antiferromagnetic"}, "notes_on_the_results": {"notes": ["The static permittivity is too unsure to count as a result. A polar vibration, at 13 cm⁻¹, is too near zero to tell whether the crystal would distort, since for such a vibration a real frequency under 20 cm⁻¹ can't be told from an imaginary one. As calculated, the static permittivity would be 9.24 along b, and from 10.2 to 19.4 in the plane of a and c, with a mean of 12.9. The polar vibrations' mean frequency, weighted by what each adds and taken over inverse squares, is only roughly 23 cm⁻¹.", "The lowest optical vibration's kinetic energy is 94% Cs, and the highest one's 93% O.", "The structure's symmetry forbids piezoelectricity.", "For comparison, the crystal was relaxed again and calculated wholly in PBEsol, with a U of 3.5 eV on Fe. Its volume there is 3.7% smaller. Its gap on the k-mesh is then 2.51 eV. That gives a mean electronic permittivity of 3.90 and no firm static one, with the lowest vibration at 11 cm⁻¹. That relaxation, and any run in PBEsol with phonons or Berry phases, count in this record's times, but not in its values.", "The remaining notes are on the crystal's structure and ground state.", "An estimate puts this formula's other structure higher. It rests on a stored DFT result in the DFT code's r²SCAN+U+rVV10, shifted by a fit to the scale of the DFT code's r²SCAN+U. Only the shift depends on a structure that a learned potential relaxed."]}, "run_times": {"this_property": ["r²SCAN+U finite-difference Γ-point phonons with their ground state (22 atoms, 36 k-points, spin-polarised): 27 min on 16 vCPUs (Intel Xeon).", "r²SCAN+U single point with Berry-phase polarisation, 34 runs (22 atoms, 4×4×4 k-mesh, spin-polarised): 32 s to 1.8 min each on 16 vCPUs, summing to 35 min.", "HSE06 single point (22 atoms, 12 k-points, spin-polarised): 48 s on 16 vCPUs (AMD EPYC).", "HSE06 DFPT permittivity and Born charges with their ground state (22 atoms, 12 k-points, further k-points of its own for the field's response, spin-polarised): 9.9 min on 32 vCPUs (Intel Xeon).", "PBEsol+U single point (22 atoms, 3×3×3 k-mesh, spin-polarised): 47 s on 4 vCPUs (Intel Xeon).", "PBEsol+U single point (22 atoms, 90 k-points, spin-polarised): 55 s on 16 vCPUs (Intel Xeon).", "PBEsol+U relaxation (22 atoms, 3×3×3 k-mesh, spin-polarised, 8 steps): 24 s on 16 vCPUs (AMD EPYC).", "PBEsol+U single point with band energies, 2 runs (22 atoms, 90 k-points, spin-polarised): 42 s (bands at 68 k-points) and 63 s (bands at 30 k-points) on 16 vCPUs.", "PBEsol+U DFPT Γ-point phonons, permittivity and Born charges with their ground state (22 atoms, 36 k-points, further k-points of its own for the field's response, spin-polarised): 4.0 min on 16 vCPUs (Intel Xeon).", "Together these used 24 vCPU-hours."]}}